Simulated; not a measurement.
{"formula": "HfZr3V8", "space_group": "R3m", "property": "electric field gradients and quadrupole couplings", "method": {"name": "r²SCAN", "program": "dft", "known_error": "In our tests on 74 crystals, none a known magnet or with a U, 83 quadrupole couplings lay typically 10% from the measured ones, but small ones can be far off, and in four salts with nearly degenerate d orbitals Fe's Mössbauer splittings were mostly 1.6 to 3 times too large."}, "notes": ["The gradients are for atoms at rest. Vzz is the tensor's principal value of largest size. A coupling is the size of eQVzz/h, for the isotope's tabulated quadrupole moment Q (Stone, IAEA, INDC(NDS)-0833, 2021). A site's number counts its element's sites in the structure's order.", "Spin–orbit coupling is left out, which can move the gradients at and beside Hf. In our tests it moved some heavy elements' by next to nothing, and Bi's in Bi₂Se₃ by over half.", "The remaining notes are on the crystal's structure and ground state.", "r²SCAN can give a metal moments that are too large, or that the real one lacks, and can choose the wrong order.", "r²SCAN's large moments on V made several metals' volumes over 5% too large in our tests."], "caution": "Some of these results are doubtful; see the notes after them.", "values": {"sites": {"Hf": {"Vzz_1e21_V_per_m2": 6.73, "asymmetry": 0.29, "isotope": "177Hf", "quadrupole_coupling_size_MHz": 548, "highest_NQR_line_MHz": 117}, "Zr1": {"Vzz_1e21_V_per_m2": 4.76, "asymmetry": 0.35, "isotope": "91Zr", "quadrupole_coupling_size_MHz": 20.3, "highest_NQR_line_MHz": 5.94}, "Zr2": {"Vzz_1e21_V_per_m2": 4.34, "asymmetry": 0.29, "isotope": "91Zr", "quadrupole_coupling_size_MHz": 18.5, "highest_NQR_line_MHz": 5.45}, "Zr3": {"Vzz_1e21_V_per_m2": 3.82, "asymmetry": 0.23, "isotope": "91Zr", "quadrupole_coupling_size_MHz": 16.3, "highest_NQR_line_MHz": 4.83}, "V1": {"Vzz_1e21_V_per_m2": 1.38, "asymmetry": 0.92, "Vzz_axis": "at right angles to c", "isotope": "51V", "quadrupole_coupling_size_MHz": 1.73, "highest_NQR_line_MHz": 0.338}, "V2": {"Vzz_1e21_V_per_m2": 1.93, "asymmetry": 0.99, "isotope": "51V", "quadrupole_coupling_size_MHz": 2.43, "highest_NQR_line_MHz": 0.466}, "V3": {"Vzz_1e21_V_per_m2": 2.93, "asymmetry": 0.02, "Vzz_axis": "at right angles to c", "isotope": "51V", "quadrupole_coupling_size_MHz": 3.69, "highest_NQR_line_MHz": 0.79}, "V4": {"Vzz_1e21_V_per_m2": 2.86, "asymmetry": 0.19, "Vzz_axis": "at right angles to c", "isotope": "51V", "quadrupole_coupling_size_MHz": 3.6, "highest_NQR_line_MHz": 0.768}}}, "structure": {"cell": {"a": 5.196, "c": 26.161}, "sites": [["Hf", "3a", 0, 0, 0], ["Zr", "3a", 0, 0, 0.1249], ["Zr", "3a", 0, 0, 0.5001], ["Zr", "3a", 0, 0, 0.6255], ["V", "3a", 0, 0, 0.3129], ["V", "3a", 0, 0, 0.8125], ["V", "9b", 0.1663, 0.8337, 0.8966], ["V", "9b", 0.167, 0.833, 0.3953]], "relaxed_in": "r²SCAN", "starting_structure": "a calculated one from the Alexandria database"}, "ground_state": {"method": "r²SCAN", "program": "dft", "energy_above_hull_meV_per_atom": 64, "magnetic_order": "ferrimagnetic", "kind_of_order_is_decided_in_this_method": false}, "notes_on_the_results": {"notes": ["By Löwdin's projections, V2's d orbitals hold 3.95 electrons, and dxy + dx²−y² − (dxz + dyz)/2 − dz² is +0.07, with z along the axis of Vzz; V3's d orbitals hold 3.99 electrons, and dxy + dx²−y² − (dxz + dyz)/2 − dz² is +0.01, with z along the axis of Vzz; V4's d orbitals hold 3.99 electrons, and dxy + dx²−y² − (dxz + dyz)/2 − dz² is 0.00, with z along the axis of Vzz. These counts move charge from anions to cations, so they compare only between sites with like neighbours, and to about 0.03 electron. A positive imbalance makes Vzz more positive, but uneven p orbitals, which aren't counted, often outweigh it.", "At Hf, Zr1, Zr2 and Zr3, a coarser mesh of k-points may change the gradient by up to a quarter, or by 0.04 × 10²¹ V/m² where it is small.", "The gradients are those of the magnetic state, whose order, uneven filling of the orbitals or slight distortion can give a site a gradient or an asymmetry that the structure's symmetry forbids. Where it makes a site's atoms differ, the largest is given. Vzz runs from +1.66 to +2.93 at V3 and from +1.26 to +2.86 at V4. An NQR line leaves out the hyperfine field of that order, which would split it.", "Where the asymmetry is near 1, Vzz's sign and axis say little.", "The remaining notes are on the crystal's structure and ground state.", "The magnetic order is undecided, since the lowest states are too close to rank with confidence.", "In its magnetic order, a distortion strains the crystal by up to 2.0% and shifts atoms by up to 0.02 Å, which is averaged out in the structure that is given."]}, "run_times": {"this_property": ["r²SCAN single point with electric field gradients, 2 runs (12 atoms, spin-polarised): 2.4 min (500 k-points) and 4.7 min (980 k-points) on 16 vCPUs (AMD EPYC).", "r²SCAN single point (12 atoms, 500 k-points, spin-polarised): 2.5 min on 16 vCPUs (AMD EPYC).", "Together these used 2.6 vCPU-hours."]}}